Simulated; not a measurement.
{"formula": "Rb2PtTeSe", "space_group": "Imm2", "property": "refractive index and optical absorption", "method": {"name": "r²SCAN+rVV10 by independent particles, moved to HSE06's gap, without excitons, local fields, phonons or spin–orbit coupling", "program": "dft", "known_error": "In our tests on 54 crystals with direct gaps over 1.2 eV, it missed the refractive index measured below the gap by 3% on average, while Abbe numbers were about a quarter too high, and absorption near the edge was often only half the measured."}, "notes": ["If p, d or f levels of Pt and Te form a band edge, spin–orbit coupling mixes them, which can brighten a weak or forbidden transition, though not one that parity forbids, and can shrink the spread between polarisations.", "The onsets share the error of HSE06's gap. In our tests on nine compounds of Pd, Pt or Ir without moments, none an oxide, fluoride or chloride, HSE06 missed the measured gap by 0.3 eV on average, either way.", "Coordinates of k are in the reciprocal axes of the conventional cell.", "The remaining notes are on the crystal's structure and ground state.", "Without spin–orbit coupling, a narrow gap in r²SCAN+rVV10 of a compound of Sb, Te, Hg or Tl can be too wide as well as too narrow."], "caution": "Some of these results are doubtful; see the notes after them.", "values": {"refractive_index_at_long_wavelengths": 2.43, "electronic_permittivity": 5.93, "refractive_index_at_589_nm": 2.7, "refractive_index_at_589_nm_by_polarisation": {"along a": 3.17, "along b": 2.14, "along c": 2.69}, "birefringence_at_long_wavelengths": 0.711, "birefringence_at_589_nm": 1.025, "abbe_number": null, "onset_of_direct_absorption_at_1_per_μm_eV": 2.56, "onset_above_band_gap_eV": 0.69, "onset_of_direct_absorption_at_10_per_μm_eV": 2.85, "direct_absorption_at_589_nm_per_μm": 0, "efficiency_of_an_ideal_solar_cell_0.5_μm_thick_by_direct_absorption_percent": 7.7}, "structure": {"cell": {"a": 3.887, "b": 10.382, "c": 7.817}, "sites": [["Rb", "4d", 0, 0.1979, 0], ["Pt", "2a", 0, 0, 0.4746], ["Te", "2b", 0, 0.5, 0.1999], ["Se", "2b", 0, 0.5, 0.7686]], "relaxed_in": "r²SCAN+rVV10", "starting_structure": "a calculated one from the Open Quantum Materials Database"}, "ground_state": {"method": "r²SCAN+rVV10", "program": "dft", "energy_above_hull_meV_per_atom": 16, "magnetic_order": "none"}, "notes_on_the_results": {"notes": ["Every transition is moved up by 0.72 eV, which makes the least direct gap 2.46 eV, as in HSE06. The band gap in HSE06 is 1.87 eV, and without phonons nothing is absorbed between the two.", "The transition across r²SCAN+rVV10's least direct gap, at a point near k = (0.23, 0.04, 0.48), is weak: its Kane energy 2|p|²/m is 0.01 eV, as a mean over polarisations (0.00 along a, 0.03 along b and 0.00 along c). The first transition at that point whose mean Kane energy is 1 eV or more lies 1.02 eV higher.", "Some polarisation reaches 1 per μm at 2.50 eV, and at 2.66 eV all of them do, a spread of 0.16 eV. By axis, it is first reached at 2.66 eV along a, 2.57 eV along b and 2.50 eV along c.", "Up to 9 eV, the mean ε₂, smoothed by 0.1 eV, has peaks of 9.7 at 3.6 eV and 8.0 at 5.7 eV.", "The mean index rises by 0.3463 from 656 to 486 nm, for an Abbe number of 4.9, which doesn't count, since the crystal absorbs at or near those wavelengths.", "Sunlight (AM1.5G) offers 17.7 mA/cm² above the band gap of 1.87 eV, of which a film 500 nm thick on a mirror, with no reflection at its front, absorbs 5.4 by direct transitions. With only the radiative loss of a perfect absorber with that gap, a film's efficiency would be 7.7%. With so indirect a gap a real film also absorbs with a phonon's help, as silicon does, and could be far more efficient.", "Spin–orbit coupling, which is left out, narrows the least direct gap by 0.17 eV, and may move the onsets by as much."]}, "run_times": {"this_property": ["HSE06 single point with band energies (5 atoms, 135 k-points, bands at 9 k-points): 19 s on 16 vCPUs (AMD EPYC).", "r²SCAN+rVV10 single point with independent-particle optics (5 atoms, 135 k-points, 68 bands, k·p interpolation between the k-points): 26 s on 4 vCPUs (AMD EPYC).", "r²SCAN+rVV10 single point with independent-particle optics (5 atoms, 135 k-points, 1 k-point for the optics, 16 empty bands): 16 s on 4 vCPUs (AMD EPYC).", "Together these used 7.9 vCPU-minutes."]}}